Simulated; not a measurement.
{"material": "amorphous SiO₂/largely crystalline HfO₂ with an oxide layer of 75% Y and 25% Sr", "family": "dipole layers between amorphous silica and largely crystalline hafnia", "design": {"dopant": "Sr", "codopant": "Y", "share": 75}, "added_cations_1e14_per_cm2": {"Sr": 1.81, "Y": 5.44}, "method": "Learned potentials made this structure. NEP89 quenched the two films, and PET-MAD relaxed them, and then, with every mass set to 25 u, melted the middle of the stack at 5000 K, held it at 3200 K for 4.5 ps, cooled it to 1400 K in 9 ps and then to 100 K, and relaxed it. r²SCAN at 500 eV (PAW, Γ point, dipole correction) then relaxed it for up to 12 steps, towards 0.12 eV/Å. Atoms tagged 0 stayed where the potentials put them, and those tagged 2 moved as one body. The undoped stacks' and crystalline oxides' values were calculated beforehand in the DFT code, with the same PAW files. A threshold shift is the vacuum step of a blank, which is the same stack with a layer of HfO₂, less this stack's.", "check_against_measurements": "This method missed its check: for six elements, differences between mean shifts were 0.32 V off, where 0.25 was allowed and predicting no change gives 0.44. That supports a large change's direction, and not its size. The other quantities are unchecked. Measured with Sr alone, in other stacks: the most negative of five caps of unknown dose (Kirsch et al., Applied Physics Letters, 2008), whose shifts were 0.25 to 0.6 V in size (Sivasubramani et al., VLSI Symposium 2007). Measured with Y alone, in other stacks: −0.14 V for 0.1 nm of its oxide, and −0.22 V for 0.7 nm (Zheng et al., IEEE Transactions on Electron Devices, 2022).", "limits": "There is no silicon channel, gate metal or fixed charge, and the layer was put at the interface by hand. The potentials have no explicit long-range electrostatics. PET-MAD's energies favour large dipoles more than r²SCAN's do, so it probably exaggerates differences between layers. The slab's free faces can set its gap. The melt's height is fixed by an assumed volume for each oxide, which the added thickness mostly repeats.", "note": "This is one small glass. Its step scatters from glass to glass by 0.6 to 1.2 V, depending on the layer, so only the mean of many is a prediction. A state's shares are as the DFT code divides it among the atoms, and another division would give other shares.", "zero_of_the_shifts": "The blank only adds HfO₂ to HfO₂, which should shift nothing, yet its vacuum step lies 0.26 ± 0.05 V from that of the stack with no layer, for an unknown cause. So the zero of these shifts is unsure by about that much, and those from the blank were mostly more negative than the measured ones.", "threshold_shift_of_all_cells_V": {"mean": -0.587, "standard_error": 0.08, "cells": 128, "mean_from_the_stack_with_no_layer": -0.322}, "r2SCAN": {"vacuum_step_hafnia_less_silica_eV": 1.391, "slab_gap_eV": 2.837, "highest_filled_state_shares": {"O": 0.96, "Si": 0.0, "Hf": 0.04, "Y": 0.0, "Sr": 0.0}, "lowest_empty_state_shares": {"O": 0.72, "Si": 0.22, "Hf": 0.02, "Y": 0.04, "Sr": 0.01}, "threshold_shift_V": -3.051, "largest_force_left_eV_per_angstrom": 0.109, "dopants": {"Sr": {"effective_coordination_number": 6.5, "oxygen_bond_angstrom": 2.625, "share_of_its_oxygens_on_Si": 0.47, "share_of_its_oxygens_on_Hf": 0.6}, "Y": {"effective_coordination_number": 4.52, "oxygen_bond_angstrom": 2.214, "share_of_its_oxygens_on_Si": 0.42, "share_of_its_oxygens_on_Hf": 0.62}}, "Si_O_Si_bridges": 42, "oxygens_on_one_Si": 12, "O_O_bonds": 0}, "structure_from_the_learned_potentials": {"cell_angstrom": [10.5, 10.5, 29.0], "elements": "O O O O O O Si O O O O Si O Si O O O O O O Si Si O O O Si O O Si Si O O Si O O O Si Si O O O Si O Si O Si O O O O O Si Si Si O O Si Si O Si O Si O Si O O O Si O O O Si O Hf Hf O O Hf O Hf Hf O O Hf O O Hf O O O O O Hf Hf Hf O O O O O O Hf O Hf O O O Hf O Hf O Hf Hf Hf O O Hf O O O O O O Hf O O O O O O O O Hf O O O Hf Hf O O Hf Hf O O Y O Y O Y Y O Y O O O O Sr O Y Sr O O O", "tags": "0111001010010010101010111001010000101100101101000110011100100100110111011222112211222222211111112221222212221112211111212111122211211221212221111111111111111111111", "positions_angstrom": [[5.513, 0.102, 5.441], [9.611, 0.729, 9.741], [2.274, 9.54, 15.1], [6.069, 7.003, 10.359], [1.048, 9.253, 6.205], [4.401, 6.578, 8.33], [4.371, 3.574, 9.583], [0.268, 1.223, 5.4], [5.716, 1.171, 12.451], [9.171, 1.807, 7.386], [7.974, 6.078, 5.272], [1.87, 5.545, 14.587], [6.774, 4.021, 6.25], [9.333, 6.546, 8.014], [8.31, 0.122, 12.14], [2.059, 8.61, 8.519], [9.847, 8.875, 10.65], [5.366, 3.629, 8.332], [9.224, 6.508, 9.667], [2.837, 3.448, 8.892], [5.114, 7.682, 9.258], [8.251, 4.642, 6.051], [7.127, 5.021, 11.675], [5.135, 6.351, 12.811], [7.326, 2.44, 10.554], [6.03, 10.327, 8.456], [4.247, 4.987, 6.288], [6.238, 0.127, 10.036], [10.263, 1.562, 8.539], [2.496, 8.659, 10.057], [8.074, 7.434, 7.459], [4.642, 2.486, 6.033], [9.298, 1.867, 5.766], [9.106, 3.44, 5.329], [0.254, 0.491, 12.086], [2.879, 0.58, 5.94], [6.058, 1.571, 10.915], [2.293, 0.584, 14.537], [4.71, 0.629, 7.915], [7.489, 8.835, 5.345], [2.104, 5.668, 12.971], [4.408, 0.924, 6.325], [1.937, 7.392, 10.892], [1.796, 0.768, 11.65], [7.22, 0.104, 7.402], [1.379, 6.068, 11.616], [5.75, 8.758, 8.218], [9.016, 5.047, 7.44], [2.831, 7.26, 6.384], [1.896, 2.255, 11.045], [2.129, 10.119, 10.589], [1.318, 0.357, 6.321], [1.547, 7.996, 7.111], [1.597, 3.382, 9.935], [8.153, 7.589, 12.177], [1.29, 4.829, 10.583], [7.268, 7.373, 6.026], [4.265, 6.544, 6.708], [4.595, 4.818, 10.615], [5.257, 3.793, 6.719], [1.049, 0.831, 7.858], [5.726, 5.738, 11.447], [5.643, 7.14, 6.065], [7.098, 10.354, 5.79], [4.658, 2.21, 10.38], [4.102, 8.55, 10.195], [0.276, 7.023, 7.394], [9.518, 10.413, 11.146], [2.275, 4.087, 15.182], [0.178, 3.017, 9.196], [8.124, 0.929, 5.128], [9.282, 7.425, 11.076], [2.345, 7.018, 19.597], [0.444, 1.862, 23.441], [0.445, 7.117, 23.439], [5.697, 3.015, 23.863], [9.274, 4.562, 20.204], [0.608, 8.723, 19.376], [9.198, 8.266, 23.864], [9.196, 9.702, 22.335], [0.632, 3.739, 16.389], [1.349, 8.369, 17.382], [2.19, 8.264, 23.865], [7.444, 7.118, 23.444], [7.444, 0.613, 21.855], [3.944, 0.612, 21.853], [2.195, 4.451, 22.342], [5.695, 8.266, 23.872], [9.195, 5.824, 23.813], [5.043, 7.782, 16.032], [2.172, 4.347, 20.176], [1.859, 2.48, 17.297], [5.542, 1.528, 14.472], [3.813, 2.889, 16.802], [5.382, 0.477, 18.485], [3.511, 1.334, 15.247], [7.448, 3.339, 22.048], [3.945, 5.864, 21.857], [0.448, 5.855, 21.86], [7.346, 2.217, 14.682], [0.446, 3.33, 22.05], [3.944, 7.115, 23.444], [5.692, 0.575, 23.809], [2.194, 9.7, 22.334], [7.244, 1.403, 18.732], [0.445, 8.579, 22.041], [2.198, 5.822, 23.814], [5.696, 4.455, 22.338], [5.443, 9.794, 20.144], [3.943, 8.451, 19.779], [9.315, 9.536, 20.221], [5.694, 9.703, 22.34], [9.198, 4.453, 22.342], [3.116, 8.314, 16.424], [0.762, 1.036, 14.793], [7.412, 4.116, 17.644], [0.452, 5.536, 19.695], [4.078, 1.902, 18.639], [2.193, 3.012, 23.871], [5.684, 1.519, 16.636], [3.945, 3.338, 22.053], [9.45, 2.959, 15.817], [0.038, 10.357, 18.272], [3.924, 5.298, 19.532], [9.92, 7.15, 19.252], [9.194, 0.572, 23.808], [3.946, 8.586, 22.055], [0.444, 0.605, 21.856], [7.019, 9.223, 17.79], [5.096, 6.927, 19.273], [7.444, 5.865, 21.86], [0.383, 4.909, 17.847], [7.667, 2.406, 16.756], [9.195, 3.014, 23.868], [5.693, 5.824, 23.812], [8.704, 0.522, 16.661], [7.445, 1.869, 23.437], [8.456, 10.361, 18.629], [7.444, 8.586, 22.053], [2.193, 0.57, 23.806], [3.944, 1.865, 23.438], [6.912, 8.624, 15.866], [3.986, 9.43, 17.951], [3.982, 4.691, 17.626], [5.131, 5.751, 14.957], [9.615, 3.406, 12.544], [8.982, 6.634, 14.114], [4.98, 3.517, 15.095], [0.04, 9.808, 16.157], [7.393, 5.345, 19.419], [0.304, 5.657, 14.978], [9.292, 1.791, 13.764], [10.325, 6.482, 11.979], [6.163, 9.993, 14.64], [2.241, 9.673, 20.2], [2.885, 6.608, 15.262], [6.251, 9.132, 12.284], [2.706, 0.597, 12.955], [8.714, 3.97, 10.8], [1.878, 1.736, 19.763], [8.984, 8.506, 15.246], [7.128, 6.653, 15.107], [5.601, 4.446, 20.196]]}, "structure_after_r2SCAN": {"cell_angstrom": [10.5, 10.5, 29.0], "elements": "O O O O O O Si O O O O Si O Si O O O O O O Si Si O O O Si O O Si Si O O Si O O O Si Si O O O Si O Si O Si O O O O O Si Si Si O O Si Si O Si O Si O Si O O O Si O O O Si O Hf Hf O O Hf O Hf Hf O O Hf O O Hf O O O O O Hf Hf Hf O O O O O O Hf O Hf O O O Hf O Hf O Hf Hf Hf O O Hf O O O O O O Hf O O O O O O O O Hf O O O Hf Hf O O Hf Hf O O Y O Y O Y Y O Y O O O O Sr O Y Sr O O O", "tags": "0111001010010010101010111001010000101100101101000110011100100100110111011222112211222222211111112221222212221112211111212111122211211221212221111111111111111111111", "positions_angstrom": [[5.513, 0.102, 5.441], [9.616, 0.716, 9.721], [2.354, 9.46, 14.912], [6.065, 6.972, 10.35], [1.048, 9.253, 6.205], [4.401, 6.578, 8.33], [4.366, 3.559, 9.588], [0.268, 1.223, 5.4], [5.746, 1.07, 12.376], [9.171, 1.807, 7.386], [7.974, 6.078, 5.272], [2.012, 5.468, 14.404], [6.774, 4.021, 6.25], [9.333, 6.546, 8.014], [8.358, 0.072, 12.117], [2.059, 8.61, 8.519], [9.861, 8.848, 10.594], [5.366, 3.629, 8.332], [9.227, 6.491, 9.65], [2.837, 3.448, 8.892], [5.125, 7.676, 9.261], [8.251, 4.642, 6.051], [7.115, 4.953, 11.602], [5.188, 6.311, 12.828], [7.308, 2.396, 10.45], [6.03, 10.327, 8.456], [4.247, 4.987, 6.288], [6.252, 0.087, 10.019], [10.263, 1.562, 8.539], [2.529, 8.718, 10.038], [8.074, 7.434, 7.459], [4.642, 2.486, 6.033], [9.298, 1.867, 5.766], [9.106, 3.44, 5.329], [0.317, 0.444, 12.02], [2.879, 0.58, 5.94], [6.06, 1.53, 10.873], [2.398, 0.52, 14.424], [4.71, 0.629, 7.915], [7.489, 8.835, 5.345], [2.23, 5.611, 12.787], [4.408, 0.924, 6.325], [1.95, 7.483, 10.888], [1.84, 0.812, 11.579], [7.22, 0.104, 7.402], [1.428, 6.102, 11.524], [5.75, 8.758, 8.218], [9.016, 5.047, 7.44], [2.831, 7.26, 6.384], [1.869, 2.329, 11.047], [2.192, 10.22, 10.463], [1.318, 0.357, 6.321], [1.547, 7.996, 7.111], [1.581, 3.428, 9.908], [8.183, 7.523, 12.154], [1.292, 4.925, 10.425], [7.268, 7.373, 6.026], [4.265, 6.544, 6.708], [4.576, 4.804, 10.611], [5.257, 3.793, 6.719], [1.049, 0.831, 7.858], [5.725, 5.702, 11.455], [5.643, 7.14, 6.065], [7.098, 10.354, 5.79], [4.65, 2.18, 10.359], [4.128, 8.567, 10.186], [0.276, 7.023, 7.394], [9.554, 10.378, 11.117], [2.447, 3.998, 14.926], [0.181, 3.025, 9.154], [8.124, 0.929, 5.128], [9.315, 7.4, 11.064], [2.612, 6.81, 19.291], [0.668, 1.593, 23.165], [0.668, 6.848, 23.164], [5.921, 2.746, 23.587], [9.503, 4.317, 19.91], [0.759, 8.533, 19.189], [9.422, 7.997, 23.588], [9.419, 9.433, 22.06], [0.817, 3.578, 16.129], [1.461, 8.264, 17.179], [2.413, 7.995, 23.59], [7.668, 6.849, 23.169], [7.668, 0.344, 21.579], [4.167, 0.343, 21.577], [2.418, 4.182, 22.067], [5.919, 7.997, 23.596], [9.419, 5.555, 23.537], [5.145, 7.61, 16.025], [2.406, 4.133, 19.896], [2.017, 2.34, 17.099], [5.66, 1.407, 14.393], [3.971, 2.729, 16.688], [5.553, 0.381, 18.36], [3.64, 1.198, 15.154], [7.672, 3.07, 21.772], [4.168, 5.595, 21.582], [0.671, 5.586, 21.584], [7.474, 2.05, 14.558], [0.67, 3.06, 21.775], [4.168, 6.846, 23.168], [5.915, 0.306, 23.534], [2.417, 9.431, 22.058], [7.387, 1.372, 18.593], [0.668, 8.31, 21.765], [2.421, 5.553, 23.538], [5.92, 4.186, 22.063], [5.68, 9.583, 19.897], [4.164, 8.265, 19.528], [9.457, 9.273, 19.967], [5.918, 9.434, 22.064], [9.422, 4.184, 22.066], [3.214, 8.242, 16.256], [0.891, 1.035, 14.703], [7.526, 4.106, 17.399], [0.674, 5.301, 19.436], [4.226, 1.797, 18.507], [2.416, 2.742, 23.595], [5.833, 1.4, 16.52], [4.169, 3.069, 21.778], [9.534, 2.984, 15.612], [0.239, 10.27, 18.168], [4.156, 5.121, 19.297], [10.129, 6.918, 19.039], [9.417, 0.303, 23.532], [4.169, 8.317, 21.779], [0.668, 0.336, 21.58], [7.225, 9.234, 17.61], [5.358, 6.754, 19.08], [7.667, 5.596, 21.584], [0.635, 4.777, 17.552], [7.798, 2.361, 16.625], [9.419, 2.745, 23.592], [5.916, 5.555, 23.536], [8.961, 0.577, 16.593], [7.669, 1.6, 23.161], [8.642, 10.35, 18.515], [7.667, 8.317, 21.778], [2.417, 0.301, 23.531], [4.167, 1.596, 23.163], [6.972, 8.469, 15.78], [4.143, 9.36, 17.739], [4.213, 4.604, 17.323], [5.223, 5.573, 15.048], [9.691, 3.337, 12.354], [9.084, 6.556, 14.107], [5.135, 3.344, 14.953], [0.156, 9.75, 16.04], [7.619, 5.26, 19.246], [0.448, 5.563, 14.78], [9.401, 1.769, 13.673], [10.391, 6.495, 11.942], [6.21, 9.826, 14.561], [2.437, 9.433, 19.944], [2.996, 6.544, 15.094], [6.274, 9.028, 12.261], [2.788, 0.603, 12.841], [8.691, 3.933, 10.707], [1.996, 1.508, 19.542], [9.061, 8.438, 15.175], [7.224, 6.511, 15.052], [5.826, 4.251, 19.92]]}, "run_times": ["melt and quench of 2 cells with the learned potential PET-MAD, 64 runs (163 atoms): 2,223 to 6,086 s each on 4 vCPUs (AMD EPYC, Intel Xeon).", "r²SCAN relaxation, 128 runs (163 atoms): 107 to 1,267 s each on 16 vCPUs (AMD EPYC, Intel Xeon).", "HSE06 single point, 4 runs (163 atoms): 440 to 743 s each on 16 vCPUs (AMD EPYC)."]}